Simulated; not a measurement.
{"formula": "C8H24Cu5N34", "space_group": "P-1", "property": "one free layer's structure and bands, and the energy to peel it off the crystal", "method": {"name": "r²SCAN+rVV10, with HSE06 for the gap that is marked so", "program": "dft", "known_error": "Layers with moments or a Hubbard U are all but untested against measurement, and in our tests of r²SCAN+rVV10 on others its exfoliation energies lay within the wide scatter of measurements for three crystals and 35% under the one measurement for a fourth, the gaps of 11 monolayers were on average a fifth narrower than tunnelling spectra give on a substrate (which itself narrows them), and the ionisation energies of three dichalcogenides were within 0.15 eV of the usual values on a substrate, so that with the narrow gaps their affinities came out 0.4 to 0.6 eV too large, while wide-gap BN's ionisation energy was 1.5 eV too small. Those tests were all without HSE06."}, "notes": ["The layers touch through hydrogen atoms and may be held by hydrogen bonds, which hold none of the crystals in our tests.", "The gap is called direct or indirect in the zone of the layer's magnetic cell.", "Here k is in the reciprocal vectors of the layer's cell.", "The layer's values leave out spin–orbit coupling.", "The free layer keeps the order of spins that it has within the crystal, and no other was tried.", "The shortest contact between the crystal's layers is H–H.", "The layer was relaxed with about 14 Å of vacuum between its images, keeping its symmetry, and wasn't tested for distortions or unstable vibrations. Its cell is converged to about 0.3% by its stress, with any steps made between relaxations in fixed cells.", "The space group and the ground state are the bulk crystal's, as are the sizes of the errors in the later notes, though their warnings about the method hold for the layer too.", "The remaining notes are on the crystal's structure and ground state.", "r²SCAN makes azides too stable beside N₂. So an azide can seem stable though the real one would release energy by giving off N₂.", "Without a U, the gap in r²SCAN+rVV10 of a compound with moments on an open d shell can be several times too narrow.", "r²SCAN+rVV10 can choose the wrong magnetic order, or give one to a crystal that really has none."], "caution": "Some of these results are doubtful; see the notes after them.", "structure": {"free_layer": {"layer_group_in_its_standard_setting": "p-1", "cell": {"a": 7.563, "b": 18.514, "gamma": 95.31}, "columns": ["element", "x", "y", "height_Å", "moment_within_its_sphere_μB"], "atoms": [["Cu", 0.7103, 0.2249, -1.793, 0.49], ["Cu", 0.7103, 0.7249, -1.793, -0.49], ["Cu", 0.6469, 0.0613, -0.498, 0.55], ["Cu", 0.6469, 0.5613, -0.498, -0.55], ["Cu", 0.0, 0.0, 0.0, 0.57], ["Cu", 0.0, 0.5, 0.0, -0.57], ["Cu", 0.3531, 0.4387, 0.498, -0.55], ["Cu", 0.3531, 0.9387, 0.498, 0.55], ["Cu", 0.2897, 0.2751, 1.793, -0.49], ["Cu", 0.2897, 0.7751, 1.793, 0.49], ["C", 0.5842, 0.223, -4.609, 0.0], ["C", 0.5842, 0.7229, -4.609, 0.0], ["C", 0.9002, 0.2228, -4.234, 0.0], ["C", 0.9002, 0.7228, -4.234, 0.0], ["C", 0.7508, 0.3329, -3.878, 0.0], ["C", 0.7508, 0.8329, -3.878, 0.0], ["C", 0.0422, 0.237, -3.182, 0.0], ["C", 0.0422, 0.737, -3.182, 0.0], ["C", 0.9578, 0.263, 3.182, 0.0], ["C", 0.9578, 0.763, 3.182, 0.0], ["C", 0.2492, 0.1671, 3.878, 0.0], ["C", 0.2492, 0.6671, 3.878, 0.0], ["C", 0.0998, 0.2772, 4.234, 0.0], ["C", 0.0998, 0.7772, 4.234, 0.0], ["C", 0.4158, 0.2771, 4.609, 0.0], ["C", 0.4158, 0.7771, 4.609, 0.0], ["N", 0.735, 0.2529, -3.793, 0.07], ["N", 0.735, 0.7529, -3.793, -0.07], ["N", 0.852, 0.0088, -3.76, 0.05], ["N", 0.852, 0.5088, -3.76, -0.05], ["N", 0.216, 0.4144, -3.134, -0.04], ["N", 0.216, 0.9144, -3.134, 0.04], ["N", 0.2664, 0.1023, -2.82, 0.03], ["N", 0.2664, 0.6023, -2.82, -0.03], ["N", 0.8635, 0.024, -2.655, -0.01], ["N", 0.8635, 0.5241, -2.655, 0.01], ["N", 0.4095, 0.1049, -2.424, -0.01], ["N", 0.4095, 0.6049, -2.424, 0.01], ["N", 0.2049, 0.44, -2.098, 0.01], ["N", 0.2049, 0.94, -2.098, -0.01], ["N", 0.5622, 0.1098, -2.066, 0.03], ["N", 0.5622, 0.6098, -2.066, -0.03], ["N", 0.9671, 0.2086, -1.905, 0.03], ["N", 0.9671, 0.7086, -1.905, -0.03], ["N", 0.4775, 0.2643, -1.789, -0.01], ["N", 0.4775, 0.7643, -1.789, 0.01], ["N", 0.8732, 0.0436, -1.496, 0.06], ["N", 0.8732, 0.5436, -1.496, -0.06], ["N", 0.2, 0.4673, -1.007, -0.05], ["N", 0.2, 0.9673, -1.007, 0.05], ["N", 0.3793, 0.2777, -0.942, 0.0], ["N", 0.3793, 0.7777, -0.942, 0.0], ["N", 0.5516, 0.4315, -0.75, -0.03], ["N", 0.5516, 0.9315, -0.75, 0.03], ["N", 0.6792, 0.399, -0.608, 0.01], ["N", 0.6792, 0.899, -0.608, -0.01], ["N", 0.8095, 0.3706, -0.538, -0.03], ["N", 0.8095, 0.8706, -0.538, 0.03], ["N", 0.2725, 0.2939, -0.165, 0.0], ["N", 0.2725, 0.7939, -0.165, 0.0], ["N", 0.7276, 0.2061, 0.165, 0.0], ["N", 0.7276, 0.7061, 0.165, 0.0], ["N", 0.1905, 0.1294, 0.538, 0.03], ["N", 0.1905, 0.6294, 0.538, -0.03], ["N", 0.3208, 0.101, 0.608, -0.01], ["N", 0.3208, 0.601, 0.608, 0.01], ["N", 0.4484, 0.0685, 0.75, 0.03], ["N", 0.4484, 0.5685, 0.75, -0.03], ["N", 0.6207, 0.2223, 0.942, 0.0], ["N", 0.6207, 0.7223, 0.942, 0.0], ["N", 0.8, 0.0327, 1.007, 0.05], ["N", 0.8, 0.5327, 1.007, -0.05], ["N", 0.1268, 0.4564, 1.496, -0.06], ["N", 0.1268, 0.9564, 1.496, 0.06], ["N", 0.5225, 0.2357, 1.789, 0.01], ["N", 0.5225, 0.7357, 1.789, -0.01], ["N", 0.0328, 0.2914, 1.905, -0.03], ["N", 0.0328, 0.7914, 1.905, 0.03], ["N", 0.4378, 0.3902, 2.066, -0.03], ["N", 0.4378, 0.8902, 2.066, 0.03], ["N", 0.7951, 0.06, 2.098, -0.01], ["N", 0.7951, 0.56, 2.098, 0.01], ["N", 0.5905, 0.3951, 2.424, 0.01], ["N", 0.5905, 0.8951, 2.424, -0.01], ["N", 0.1365, 0.4759, 2.655, 0.01], ["N", 0.1365, 0.9759, 2.655, -0.01], ["N", 0.7336, 0.3977, 2.82, -0.03], ["N", 0.7336, 0.8977, 2.82, 0.03], ["N", 0.784, 0.0856, 3.134, 0.04], ["N", 0.784, 0.5856, 3.134, -0.04], ["N", 0.148, 0.4913, 3.76, -0.05], ["N", 0.148, 0.9912, 3.76, 0.05], ["N", 0.265, 0.2471, 3.793, -0.07], ["N", 0.265, 0.7471, 3.793, 0.07], ["H", 0.604, 0.2397, -5.654, 0.0], ["H", 0.604, 0.7397, -5.654, 0.0], ["H", 0.943, 0.246, -5.203, 0.0], ["H", 0.943, 0.746, -5.203, 0.0], ["H", 0.773, 0.3502, -4.917, 0.0], ["H", 0.773, 0.8502, -4.917, 0.0], ["H", 0.5727, 0.164, -4.548, 0.0], ["H", 0.5727, 0.664, -4.548, 0.0], ["H", 0.8695, 0.1643, -4.36, 0.0], ["H", 0.8695, 0.6643, -4.36, 0.0], ["H", 0.4632, 0.2434, -4.236, 0.0], ["H", 0.4632, 0.7434, -4.236, 0.0], ["H", 0.6286, 0.3528, -3.514, 0.0], ["H", 0.6286, 0.8528, -3.514, 0.0], ["H", 0.1596, 0.2102, -3.451, 0.0], ["H", 0.1596, 0.7103, -3.451, 0.0], ["H", 0.8612, 0.3559, -3.271, 0.0], ["H", 0.8612, 0.8559, -3.271, 0.0], ["H", 0.081, 0.2948, -3.067, 0.0], ["H", 0.081, 0.7948, -3.067, 0.0], ["H", 0.978, 0.154, -1.813, 0.0], ["H", 0.978, 0.654, -1.813, 0.0], ["H", 0.0354, 0.2324, -1.117, 0.0], ["H", 0.0354, 0.7324, -1.117, 0.0], ["H", 0.9646, 0.2676, 1.117, 0.0], ["H", 0.9646, 0.7676, 1.117, 0.0], ["H", 0.022, 0.346, 1.813, 0.0], ["H", 0.022, 0.846, 1.813, 0.0], ["H", 0.919, 0.2052, 3.067, 0.0], ["H", 0.919, 0.7052, 3.067, 0.0], ["H", 0.1388, 0.1441, 3.271, 0.0], ["H", 0.1388, 0.6441, 3.271, 0.0], ["H", 0.8404, 0.2898, 3.451, 0.0], ["H", 0.8404, 0.7897, 3.451, 0.0], ["H", 0.3714, 0.1472, 3.514, 0.0], ["H", 0.3714, 0.6472, 3.514, 0.0], ["H", 0.5367, 0.2566, 4.236, 0.0], ["H", 0.5367, 0.7566, 4.236, 0.0], ["H", 0.1305, 0.3357, 4.36, 0.0], ["H", 0.1305, 0.8357, 4.36, 0.0], ["H", 0.4273, 0.336, 4.548, 0.0], ["H", 0.4273, 0.836, 4.548, 0.0], ["H", 0.227, 0.1498, 4.917, 0.0], ["H", 0.227, 0.6498, 4.917, 0.0], ["H", 0.057, 0.254, 5.203, 0.0], ["H", 0.057, 0.754, 5.203, 0.0], ["H", 0.396, 0.2603, 5.654, 0.0], ["H", 0.396, 0.7603, 5.654, 0.0]], "relaxed_in": "r²SCAN+rVV10"}, "bulk_crystal": {"cell": {"a": 7.543, "b": 9.247, "c": 11.048, "alpha": 112.08, "beta": 91.33, "gamma": 94.96}, "sites": [["Cu", "1a", 0, 0, 0], ["Cu", "2i", 0.3098, 0.6344, 0.1797], ["Cu", "2i", 0.3595, 0.9031, 0.0543], ["C", "2i", -0.0071, 0.6828, 0.3237], ["C", "2i", 0.1506, 0.751, 0.4212], ["C", "2i", 0.2798, 0.5021, 0.3742], ["C", "2i", 0.4677, 0.746, 0.4534], ["N", "2i", 0.0524, 0.6717, 0.194], ["N", "2i", 0.139, 0.9844, 0.149], ["N", "2i", 0.1524, 0.074, 0.2624], ["N", "2i", 0.1675, 0.1534, 0.371], ["N", "2i", 0.1947, 0.8906, 0.9044], ["N", "2i", 0.1904, 0.7807, 0.802], ["N", "2i", 0.1944, 0.6767, 0.7045], ["N", "2i", 0.1895, 0.277, 0.0438], ["N", "2i", 0.2414, 0.0609, 0.7137], ["N", "2i", 0.2713, 0.5868, 0.9886], ["N", "2i", 0.3057, 0.6617, 0.3725], ["N", "2i", 0.3227, 0.2267, 0.0528], ["N", "2i", 0.3682, 0.5154, 0.9109], ["N", "2i", 0.3877, 0.0886, 0.7536], ["N", "2i", 0.4555, 0.4462, 0.8267], ["N", "2i", 0.4535, 0.1706, 0.0688], ["N", "2i", 0.4568, 0.8816, 0.2104], ["H", "2i", 0.0225, 0.4153, 0.8798], ["H", "2i", 0.0562, 0.4343, 0.6829], ["H", "2i", 0.038, 0.7729, 0.1791], ["H", "2i", 0.1154, 0.2427, 0.6473], ["H", "2i", 0.1204, 0.7515, 0.5175], ["H", "2i", 0.1897, 0.8723, 0.4322], ["H", "2i", 0.1625, 0.4361, 0.3127], ["H", "2i", 0.2632, 0.509, 0.4743], ["H", "2i", 0.3965, 0.4417, 0.3363], ["H", "2i", 0.4181, 0.3176, 0.5848], ["H", "2i", 0.4535, 0.7556, 0.5546], ["H", "2i", 0.4888, 0.8632, 0.4518]], "relaxed_in": "r²SCAN+rVV10", "starting_structure": "a measured one from the Crystallography Open Database"}}, "values": {"exfoliation_energy_meV_per_Å2": 15.8, "exfoliation_energy_meV_per_atom": 15, "layer_band_gap_eV": 0.84, "layer_gap_is_direct": null, "layer_least_direct_gap_eV": 0.84, "layer_least_direct_gap_at": "k = (0.5, 0)", "layer_band_gap_hse06_eV": 2.48, "layer_ionisation_energy_eV": 4.89, "layer_electron_affinity_eV": 4.05, "layer_magnetic_order": "antiferromagnetic", "layer_thickness_between_outermost_nuclei_Å": 11.31, "layer_strain_when_freed_percent": {"least": -0.2, "greatest": 0.5}, "layer_spacing_in_the_crystal_Å": 10.22, "shortest_contact_between_layers_Å": 2.34}, "ground_state": {"method": "r²SCAN+rVV10", "program": "dft", "energy_above_hull_meV_per_atom": 376, "magnetic_order": "antiferromagnetic", "kind_of_order_is_decided_in_this_method": false}, "notes_on_the_results": {"notes": ["The layer's gap comes out indirect, with its valence top at k = (0.5, 0) and its conduction bottom at k = (0.5, −0.5), but by under 0.1 eV, too little for the method to settle.", "In HSE06, by the DFT code, at the same positions and without spin–orbit coupling, the layer's gap is 2.48 eV. The crystal's gap in HSE06 is 2.56 eV.", "The cell given is the layer's magnetic one, with 2 times the area of its chemical cell.", "The remaining notes are on the crystal's structure and ground state.", "The magnetic order is undecided, since the lowest states are too close to rank with confidence.", "The gap depends on the order: in r²SCAN+rVV10 and on the same k-points, another state, with a net moment of 1.0 μB per formula unit, has a gap that is 0.08 eV wider."]}, "run_times": {"this_property": ["r²SCAN+rVV10 single point, 5 runs (142 atoms, spin-polarised): from 97 s (8 k-points, cell with vacuum) to 7.1 min (32 k-points) on 16 vCPUs (Intel Xeon), summing to 16 min.", "r²SCAN+rVV10 relaxation in a fixed cell, 5 runs (142 atoms, 8 k-points, spin-polarised, cell with vacuum): from 2.2 min (9 steps) to 11 min (19 steps) on 16 vCPUs, summing to 28 min.", "r²SCAN+rVV10 single point with band energies, 2 runs (142 atoms, 8 k-points, spin-polarised, cell with vacuum): 8.0 min (bands at 46 k-points) and 17 min (bands at 102 k-points) on 16 vCPUs (Intel Xeon).", "HSE06 single point with band energies, 2 runs (142 atoms, spin-polarised): 2.4 min (4 k-points, bands at 3 k-points) and 7.4 min (3 k-points, bands at 2 k-points, cell with vacuum) on 32 vCPUs.", "Together these used 24 vCPU-hours."]}}